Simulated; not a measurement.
{"formula": "Ba5Cu", "space_group": "Cm", "property": "plasma frequency and Fermi velocity", "method": {"name": "r²SCAN", "program": "The DFT code and BoltzTraP2 26.3.1", "known_error": "In our tests on 28 metals, its plasma frequencies missed the measured ones by 13% in the median and were mostly too high, most of all in the magnets Fe and FeSn, at 1.7 and 2.6 times the measured."}, "notes": ["BoltzTraP2 interpolated the bands from 1472 irreducible k-points. The sums over the Fermi surface are at 300 K, without spin–orbit coupling. The plasma frequency is Drude's, unscreened. All electrons are taken to have one mean free path λ, which isn't calculated. Correlations that make electrons heavier are left out.", "These are the figures of the magnetic order that is given, and can change much with that order.", "The remaining notes are on the crystal's structure and ground state.", "r²SCAN can give a metal moments that are too large, or that the real one lacks, and can choose the wrong order."], "caution": "The crystal's structure or ground state is in some doubt; see the notes after the results.", "structure": {"cell": {"a": 14.946, "b": 4.235, "c": 11.196, "beta": 107.16}, "sites": [["Ba", "2a", 0, 0, 0], ["Ba", "2a", 0.0947, 0, 0.4099], ["Ba", "2a", 0.3, 0, 0.2067], ["Ba", "2a", 0.3924, 0, 0.6054], ["Ba", "2a", 0.6994, 0, 0.798], ["Cu", "2a", 0.7612, 0, 0.4105]], "relaxed_in": "r²SCAN", "starting_structure": "a calculated one from the Alexandria database"}, "values": {"plasma_frequency_eV": 0.85, "rms_fermi_velocity_1e5_m_per_s": 1.71, "resistivity_times_mean_free_path_1e-16_ohm_m2": 128, "lowest_plasma_frequency_eV": 0.59, "highest_plasma_frequency_eV": 0.98, "resistivity_times_mean_free_path_along_best_axis_1e-16_ohm_m2": 103, "resistivity_times_mean_free_path_along_worst_axis_1e-16_ohm_m2": 220, "spin_polarisation_of_current_percent": -12}, "ground_state": {"method": "r²SCAN", "program": "dft", "energy_above_hull_meV_per_atom": 53, "magnetic_order": "ferromagnetic", "kind_of_order_is_decided_in_this_method": false}, "notes_on_the_results": {"notes": ["The plasma frequency is 0.98 eV along b, 0.93 at 2° from [10−1] and 0.59 at 19° from [101], with a root mean square of 0.85.", "The resistivity times λ is 103 × 10⁻¹⁶ Ω m² at 6° from [10−1], 108 along b and 220 at 23° from [101], with a harmonic mean of 128.", "The mean plasma frequency is 0.57 eV for the majority spin and 0.64 eV for the minority spin, which add in squares. In these sums the two spins have 0.33 and 0.21 states per eV and atom, with root-mean-square velocities of 1.44 and 2.07 × 10⁵ m/s. With one relaxation time, the current's spin polarisation is 12%, in favour of the minority spin.", "The remaining notes are on the crystal's structure and ground state.", "The crystal's relaxation moved far from the starting structure.", "The magnetic order is undecided, since no order with opposed spins was tried."]}, "run_times": {"this_property": ["r²SCAN single point with band energies, 8 runs (6 atoms, 288 k-points, spin-polarised): from 77 s (bands at 64 k-points) to 1.8 min (bands at 736 k-points) on 16 vCPUs (AMD EPYC), summing to 13 min.", "BoltzTraP2, band interpolation and Boltzmann transport, 4 runs (6 atoms, 13 bands): from 4 s (64 irreducible k-points) to 13 s (1,472 irreducible k-points) on 4 vCPUs (AMD EPYC), summing to 28 s.", "Together these used 3.4 vCPU-hours."]}}